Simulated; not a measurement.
{"formula": "CaHfIrO6", "space_group": "P-31c", "property": "orbital make-up of the electronic states", "method": {"name": "r²SCAN, with Löwdin's projections of the states", "program": "our DFT code", "known_error": "In our tests on 61 crystals, our DFT code and VASP agreed within 0.05 eV on a centre and 1 point on a share nine times in ten, but another choice of orbitals often changes a share by 10 to 60% of itself, and typically moves a centre by 0.1 eV, or by 0.3 for an early metal's d and 0.7 for a metal's p."}, "notes": ["Our DFT code projects the states on free atoms' orbitals, made orthogonal by Löwdin's method, and our own script averages over energy, so counts and shares are approximate.", "A shell's centre is the mean energy of the middle 80% of its filled states, over all its element's atoms, and its marks are the means around their 10% and 90% points. Its count includes its share of the bonds, so a formally empty shell has one too.", "What a shell has below the lowest energy that is counted, as in the 2s bands of N, O and F, is left out, so its count can be short.", "Energies are from the valence-band top, and states are counted down to −12 eV. A shell may have gaps between its marks, so its centre is a mean and needn't be a level. Weight in a distant band can pull a mark far out, and the centre too.", "The shares of the highest filled and the lowest empty state are means over any states that are degenerate with them. Those within 0.3 eV can differ, since a flatter band nearby can outweigh that state.", "The rest of the states lies in shells that aren't named, such as most elements' outer s, or in no orbital, as between the atoms. Most metals' empty p shells aren't projected on, so their neighbours' counts and shares take in part of that weight.", "The empty d shell of Ca is projected on for the shares, and not for the counts.", "The d shell of Ca is wide enough to take in part of the neighbours' states, so its weight in the filled states can be too high.", "These states are calculated without spin–orbit coupling, which would split Hf 5d and Ir 5d.", "The remaining notes are on the crystal's structure and ground state.", "With spin–orbit coupling a gap in r²SCAN is usually too narrow, so it needn't be nearer the real one than the gap without.", "The magnetic orders were compared without spin–orbit coupling, which is strong on Ir, and can change which is lowest.", "r²SCAN can choose the wrong magnetic order, or give one to a crystal that really has none."], "caution": "The crystal's structure or ground state is in some doubt; see the notes after the results.", "structure": {"cell": {"a": 5.295, "c": 9.89}, "sites": [["Ca", "2b", 0, 0, 0], ["Hf", "2c", "1/3", "2/3", 0.25], ["Ir", "2d", "2/3", "1/3", 0.25], ["O", "12i", 0.0209, 0.3739, 0.6412]], "relaxed_in": "r²SCAN", "starting_structure": "a calculated one from the Alexandria database"}, "values": {"filled_shells": {"Hf 5d": {"electrons_per_atom": 1.7, "centre_eV": -3.79, "lower_mark_eV": -6.2, "upper_mark_eV": -1.5}, "Ir 5d": {"electrons_per_atom": 6.0, "centre_eV": -5.04, "lower_mark_eV": -6.5, "upper_mark_eV": -0.4}, "O 2p": {"electrons_per_atom": 4.9, "centre_eV": -2.87, "lower_mark_eV": -5.9, "upper_mark_eV": -1.0}}, "shares_within_0.3_eV_of_the_valence_band_top_percent": {"O 2p": 62, "Ir 5d": 33, "Hf 5d": 1, "Ca 3d": 1, "the rest": 2}, "shares_within_0.3_eV_of_the_conduction_band_bottom_percent": {"Ir 5d": 50, "O 2p": 42, "Hf 5d": 3, "Ca 3d": 2, "the rest": 3}, "shares_of_the_highest_filled_state_percent": {"O 2p": 64, "Ir 5d": 32, "Ca 3d": 1, "Hf 5d": 1, "the rest": 2}, "shares_of_the_lowest_empty_state_percent": {"Ir 5d": 54, "O 2p": 37, "Ca 3d": 5, "Hf 5d": 2, "the rest": 2}}, "ground_state": {"method": "r²SCAN", "program": "our DFT code", "energy_above_hull_meV_per_atom": 69, "magnetic_order": "antiferromagnetic", "kind_of_order_is_decided_in_this_method": false}, "notes_on_the_results": {"notes": ["The remaining notes are on the crystal's structure and ground state.", "The magnetic order is undecided, since the states that were compared may fill their orbitals differently.", "The ground state's band edges weren't searched for again with spin–orbit coupling, so its gap with that may be too wide.", "Without a U, the gap in r²SCAN of a compound with moments on an open d shell can be several times too narrow."]}, "run_times": {"this_property": ["Our DFT code, r²SCAN single point with density of states, 2 runs (36 atoms, 72 k-points, 396-point k-mesh for the density of states, spin-polarised): 2.7 to 2.9 min each on 16 vCPUs (AMD EPYC).", "Of these, the runs added for the analysis of the shells (methods run: r²SCAN) used 43 vCPU-minutes.", "Of these, the runs added for the analysis of the band edges (methods run: r²SCAN) used 46 vCPU-minutes.", "A calculation may also rest on runs that weren't added for it."]}}